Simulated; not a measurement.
{"formula": "CuNi2(PO4)2", "space_group": "P-1", "property": "magnetic ground state among collinear orders", "method": {"name": "r²SCAN+U (U = 2.4 eV on Ni)", "program": "dft", "known_error": "On oxides and halides with a U in our tests, it told rightly whether a magnet has a net moment or is an antiferromagnet in 158 of 184, missed measured ordered moments by 0.3 μB on average, and gave an order to 10 of 11 that really have none. Its competing phases and elements may have used one too. Put on one zero, their energies agreed within 0.13 meV per atom in nine of ten, but about one magnetic run in fifty ended in another state."}, "notes": ["The moments are spins alone, and a site's is that within a sphere whose radius is about 0.4 of its atom's shortest bond.", "A label such as O3 counts that element's sites, in the structure's order.", "r²SCAN binds monovalent Cu in oxides too weakly against divalent Cu and the metal, by about 0.1 eV for each Cu atom in our test against measurement. So it makes Cu₂O unstable against CuO and Cu, though the real one is stable."], "caution": "Some of these results are doubtful; see the notes after them.", "values": {"magnetic_order": "antiferromagnetic", "kind_of_order_is_decided_in_this_method": true, "net_moment_μB_per_formula_unit": 0.0, "site_moments_μB": {"Cu": [0.69, -0.69], "Ni": [1.71, -1.71], "O3": [0.04, -0.04]}, "list_of_orders": [{"order": "the ground state's order (spins opposed in all of the Ni–Ni pairs at 3.11 Å, all of the Cu–Ni pairs at 3.26 Å and all at 3.61 Å)", "energy_meV_per_magnetic_atom": -11.5}, {"order": "Cu opposed to Ni (spins opposed in none of the Ni–Ni pairs at 3.11 Å, all of the Cu–Ni pairs at 3.26 Å and all at 3.61 Å)", "energy_meV_per_magnetic_atom": -11.0}, {"order": "spins opposed in none of the Ni–Ni pairs at 3.11 Å, all of the Cu–Ni pairs at 3.26 Å and none at 3.61 Å", "energy_meV_per_magnetic_atom": -10.9}, {"order": "parallel spins", "energy_meV_per_magnetic_atom": 0}]}, "structure": {"cell": {"a": 4.76, "b": 5.305, "c": 6.377, "alpha": 72.22, "beta": 86.86, "gamma": 68.28}, "sites": [["Cu", "1a", 0, 0, 0], ["Ni", "2i", 0.2996, 0.2464, 0.3017], ["P", "2i", 0.3586, 0.3577, 0.7738], ["O", "2i", 0.1446, 0.6621, 0.6686], ["O", "2i", 0.2411, 0.2211, -0.0044], ["O", "2i", 0.3247, 0.6424, 0.1737], ["O", "2i", 0.3956, 0.1668, 0.6256]], "relaxed_in": "r²SCAN+U (U = 2.4 eV on Ni)", "starting_structure": "a calculated one from the Open Quantum Materials Database"}, "ground_state": {"method": "r²SCAN+U", "program": "dft", "energy_above_hull_meV_per_atom": 13}, "notes_on_the_results": {"notes": ["By their coarse meshes of k-points, the list's energies can be several meV off.", "The crystal lies 13 meV per atom above another structure of this formula, one from the Materials Project in space group P2_1/c.", "Spins are opposed in all of the Ni–Ni pairs at 3.11 Å and in all of the Cu–Ni pairs at 3.26 Å. The spins form alternating (001) layers, 1.8 to 2.4 Å apart.", "This is the lowest state found from 18 collinear starts. The list's distances and energies, per Cu or Ni atom, are from rougher runs with fewer k-points, on the structure relaxed from parallel spins. With the two compared states relaxed and with the full k-points, this state lies 11.9 meV per Cu or Ni atom below parallel spins. The list leaves out further states, from −9.1 up.", "The crystal has moments on Cu, which has no U, and in our tests on such compounds the gap in r²SCAN+U was typically a third of HSE06's."]}}